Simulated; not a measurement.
{"formula": "YCu2GaAl", "space_group": "Imm2", "property": "electric field gradients and quadrupole couplings", "method": {"name": "r²SCAN", "program": "dft", "known_error": "In our tests on 74 crystals, 83 quadrupole couplings of various elements lay typically 10% from the measured ones, and within 25% four times in five, though small ones can be far off."}, "notes": ["The gradients are for atoms at rest. Vzz is the tensor's principal value of largest size. A coupling is the size of eQVzz/h, for the isotope's tabulated quadrupole moment Q (Stone, IAEA, INDC(NDS)-0833, 2021). A site's number counts its element's sites in the structure's order."], "caution": "Some of these results are doubtful; see the notes after them.", "structure": {"cell": {"a": 3.979, "b": 4.047, "c": 10.56}, "sites": [["Y", "2a", 0, 0, 0], ["Cu", "2a", 0, 0, 0.3869], ["Cu", "2b", 0, 0.5, 0.2511], ["Ga", "2a", 0, 0, 0.6108], ["Al", "2b", 0, 0.5, 0.7568]], "relaxed_in": "r²SCAN", "starting_structure": "a calculated one from the Alexandria database"}, "values": {"sites": {"Y": {"Vzz_1e21_V_per_m2": 3.98, "asymmetry": 0.14}, "Cu1": {"Vzz_1e21_V_per_m2": 1.14, "asymmetry": 0.95, "Vzz_axis": "along a", "isotope": "63Cu", "quadrupole_coupling_size_MHz": 6.05, "highest_NQR_line_MHz": 3.45}, "Cu2": {"Vzz_1e21_V_per_m2": 1.17, "asymmetry": 0.83, "Vzz_axis": "along a", "isotope": "63Cu", "quadrupole_coupling_size_MHz": 6.2, "highest_NQR_line_MHz": 3.43}, "Ga": {"Vzz_1e21_V_per_m2": -1.31, "asymmetry": 0.2, "isotope": "69Ga", "quadrupole_coupling_size_MHz": 5.42, "highest_NQR_line_MHz": 2.73}, "Al": {"Vzz_1e21_V_per_m2": -0.7, "asymmetry": 0.8, "isotope": "27Al", "quadrupole_coupling_size_MHz": 2.48, "highest_NQR_line_MHz": 0.677}}}, "ground_state": {"method": "r²SCAN", "program": "dft", "energy_above_hull_meV_per_atom": 74, "magnetic_order": "none"}, "notes_on_the_results": {"notes": ["By Löwdin's projections, Cu1's d orbitals hold 9.71 electrons, and dxy + dx²−y² − (dxz + dyz)/2 − dz² is +0.02, with z along the axis of Vzz; Cu2's d orbitals hold 9.71 electrons, and dxy + dx²−y² − (dxz + dyz)/2 − dz² is +0.02, with z along the axis of Vzz. These counts move charge from anions to cations, so they compare only between sites with like neighbours, and to about 0.03 electron. A positive imbalance makes Vzz more positive, but uneven p orbitals, which aren't counted, often outweigh it.", "At Y, Ga and Al, a coarser mesh of k-points may change the gradient by up to a quarter, or by 0.04 × 10²¹ V/m² where it is small.", "Where the asymmetry is near 1, Vzz's sign and axis say little."]}, "run_times": {"this_property": ["r²SCAN single point with electric field gradients (5 atoms, 4,608 k-points): 28 s on 16 vCPUs (Intel Xeon).", "r²SCAN single point with electric field gradients (5 atoms, 2,048 k-points): 86 s on 4 vCPUs (Intel Xeon).", "r²SCAN single point (5 atoms, 1,125 k-points): 44 s on 4 vCPUs (Intel Xeon).", "Together these used 16 vCPU-minutes."]}}